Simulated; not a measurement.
{"formula": "RhSb2", "space_group": "P2_1/c", "property": "point defect", "of": {"defect": "Ge on Sb's site", "site": ["Sb", "4e", 0.1552, 0.1378, 0.8252]}, "method": {"name": "r²SCAN supercell at one k-point, searched from several starting structures in PBEsol, corrected for its size, and set against HSE06's band edges", "program": "VASP 6.6.1, with our DFT code for the band edges and the permittivity, and pydefect 0.10.1 for the correction", "known_error": "Twenty-four acceptors' levels were 0.26 eV from measured ones on average, and mostly too deep; formation energies were 0.5 eV off for Schottky and Frenkel pairs, nearly all in halides, and a like calculation of neutral oxygen vacancies was 0.8 eV off; those tests had no host whose gap r²SCAN closes."}, "notes": ["This method can miss carriers that trap themselves on low-spin Co in its oxides, so it may miss one on Rh here, and a shallow level may in truth be deep."], "caution": "Some of these results are doubtful; see the notes after them.", "values": {"host_band_gap_eV": 0.12, "stable_charges": [0, -1], "transition_levels": [{"charges": "0/-1", "above_valence_band_eV": 0.0, "below_conduction_band_eV": 0.11, "kind": "shallow acceptor"}], "formation_energy_with_fermi_level_at_valence_band_top_eV": {"0": 0.44, "-1": 0.45}, "formation_energy_with_fermi_level_in_mid_gap_eV": 0.39, "growth_for_these_energies": {"favours_the_defect": "most", "chemical_potentials_from_elements_at_0_K_eV": {"Ge": -0.12, "Sb": -0.26}, "in_equilibrium_with": ["solid RhSb₃ from the Materials Project", "solid RhGe from the Materials Project"]}}, "structure": {"cell": {"a": 6.661, "b": 6.606, "c": 6.738, "beta": 116.21}, "sites": [["Rh", "4e", 0.2288, -0.0001, 0.2133], ["Sb", "4e", 0.1552, 0.1378, 0.8252], ["Sb", "4e", 0.349, 0.6357, 0.1274]], "relaxed_in": "r²SCAN", "starting_structure": "a measured one from the Crystallography Open Database"}, "ground_state": {"method": "r²SCAN", "program": "our DFT code", "energy_above_hull_meV_per_atom": 0, "magnetic_order": "none"}, "notes_on_the_results": {"notes": ["Charges from +1 to −1 were calculated, in a supercell of 48 atoms whose images lie 9.7 Å apart. There, at one mean-value k-point, away from Γ, VASP relaxed nine defect structures with PBEsol, and then, with r²SCAN, the best at each charge that the defect held. A relaxation stops, often at its first step in the second functional, once it is predicted to gain under 4 meV more in the first or 8 meV in the second, and that gain is counted. One that runs out of steps may have up to 50 meV left. The size correction (after Kumagai and Oba) uses a static permittivity of 32 to 35 by axis, from our DFT code's perturbation theory with r²SCAN. That functional gives this crystal a direct gap of only 0.18 eV, so the permittivity is a rough one, from a coarse k-mesh that avoids the points of high symmetry. Of two sites it is on the one that is lowest at a charge of −1, by 0.25 eV in PBEsol. Its other charges were started only there, and on another site its levels may differ.", "Aligned by the mean electrostatic potential, HSE06's valence-band top lies 0.16 eV below r²SCAN's, and its conduction-band bottom 0.11 eV below r²SCAN's, whose gap is 0.07 eV with the supercell's settings. Spin–orbit coupling is left out, and may narrow that gap by up to a few tenths of an eV. Unless it is said below, a deep level stays put while those edges move, so its depth changes by that edge's shift.", "The level (0/−1) is shallow: no deeper state of its hole was found by a search that began in PBEsol, and a hydrogen-like model with a calculated band mass of 0.3 free-electron masses binds it by under 0.01 eV.", "At a charge of −1, it has 3 Rh at 2.51 to 2.57 Å and 1 Sb at 2.79 Å, where Sb had 3 Rh at 2.61 Å and 1 Sb at 2.87 Å.", "The level (0/−1) lies so near the conduction-band bottom that the charge −1 may not be stable. With so narrow a gap in r²SCAN the bands are far from parabolic, so the band mass is rough, and so is a shallow level's depth. Only the nearest neighbours are listed, so longer bonds may be left out.", "The remaining notes are on the crystal's structure and ground state.", "In r²SCAN, a gap as narrow as this crystal's is often half the real one, or less."]}, "run_times": {"this_property": ["Our DFT code, r²SCAN single point, 2 runs (12 atoms): 11 s (32 k-points) and 26 s (144 k-points) on 4 vCPUs (AMD EPYC).", "Our DFT code, r²SCAN single point with band energies, 2 runs (12 atoms, 96 k-points): 9 s (bands at 56 k-points) and 18 s (bands at 155 k-points) on 16 vCPUs (AMD EPYC).", "Our DFT code, r²SCAN single point with band energies, 3 runs (12 atoms): from 13 s (72 k-points, bands at 4 k-points) to 20 s (96 k-points, bands at 20 k-points) on 4 vCPUs (AMD EPYC), summing to 51 s.", "Our DFT code, HSE06 single point with band energies, 3 runs (12 atoms, 64 k-points): from 4.1 min (bands at 5 k-points) to 5.5 min (bands at 7 k-points) on 16 vCPUs (AMD EPYC), summing to 14 min.", "Our DFT code, r²SCAN DFPT permittivity and Born charges with their ground state (12 atoms, 36 k-points): 4.1 min on 16 vCPUs (AMD EPYC).", "Our DFT code, r²SCAN DFPT Γ-point phonons with their ground state (12 atoms, 36 k-points): 15 min on 16 vCPUs (AMD EPYC).", "pydefect, finite-size charge corrections, 9 runs: 2 to 3 s each on 4 vCPUs, summing to 22 s.", "Its runs, timed or not, include those on the perfect crystal, and any on an element, but not those behind its hull of competing phases."]}}